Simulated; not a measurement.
{"formula": "Li2BaSiSe4", "space_group": "I-42m", "property": "spin–orbit splittings at the band edges", "method": {"name": "r²SCAN with spin–orbit coupling", "program": "dft", "known_error": "In our tests on 11 semiconductors with no atom heavier than tellurium, r²SCAN's split-off energies were typically 5% under the measured ones (in Carrier and Wei, arXiv:cond-mat/0403409), while its gaps are usually too narrow, and its spin splittings have had only one test against measurement (Sakano et al., arXiv:1205.3005)."}, "notes": ["The bands, and so the gap, were made self-consistent with spin–orbit coupling, with no atom moved.", "Coordinates of k are in the reciprocal axes of the conventional cell.", "The remaining notes are on the crystal's structure and ground state.", "The gap in r²SCAN+rVV10 is typically 20 to 30% too narrow, by our tests."], "structure": {"cell": {"a": 6.92, "c": 8.296}, "sites": [["Li", "4d", 0, 0.5, 0.25], ["Ba", "2a", 0, 0, 0], ["Si", "2b", 0, 0, 0.5], ["Se", "8i", 0.1905, 0.1905, 0.3426]], "relaxed_in": "r²SCAN+rVV10", "starting_structure": "a calculated one, made by putting other elements into a structure from the Materials Project or the Crystallography Open Database and relaxing it with the learned potential PET-OMat"}, "values": {"r²SCAN_gap_without_the_coupling_eV": 2.36, "r²SCAN_gap_with_the_coupling_eV": 2.35, "valence_top_at": "zone-boundary point k = (0, 0, 1)", "conduction_bottom_at": "zone-boundary point k = (0, 0, 1)", "valence_spin_splitting_meV": 0, "valence_spin_splitting_coefficient_α_eV_Å": 0.12, "conduction_spin_splitting_meV": 0, "conduction_spin_splitting_coefficient_α_eV_Å": "under 0.05"}, "measured": ["Measured: band gap 2.47 eV (tetragonal)."], "ground_state": {"method": "r²SCAN+rVV10", "program": "dft", "energy_above_hull_meV_per_atom": 0, "magnetic_order": "none"}, "notes_on_the_results": {"notes": ["Without the coupling, neither edge is a threefold level that lies clear of the other bands, so no split-off energy is given.", "Spins at the valence edge: the band's two branches lie within 1 meV of each other. Near the zone-boundary point k = (0, 0, 1) they part by 2αk, with a linear coefficient α of 0.12 eV Å across [0 0 1] and next to nothing along it. The spins turn the opposite way to k as k goes round the point, in Dresselhaus's pattern. Their component along any one axis makes up at most 50% of their squared length, with each direction of k weighted by its splitting squared. Rashba's pattern makes up 0% of the spins' squared length, with the same weights.", "Spins at the conduction edge: the band's two branches lie within 1 meV of each other. Near the zone-boundary point k = (0, 0, 1) they have no splitting that is linear in k, or one with a coefficient under 0.05 eV Å. The fit gives about 0.039, which is too small to be resolved here."]}, "run_times": {"this_property": ["r²SCAN single point, 2 runs (8 atoms): 4 s (75 k-points) and 7 s (192 k-points) on 4 vCPUs (AMD EPYC).", "r²SCAN single point with band energies, 2 runs (8 atoms, 75 k-points): 5 s (bands at 10 k-points) and 10 s (bands at 59 k-points) on 4 vCPUs (AMD EPYC).", "r²SCAN+SOC single point with band energies (8 atoms, 75 k-points, with a search for the band edges over many further k-points): 17 s on 16 vCPUs (AMD EPYC).", "Together these used 6.3 vCPU-minutes."]}}